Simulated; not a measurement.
{"formula": "K3TlF6", "space_group": "P2_1/c", "property": "electric field gradients and quadrupole couplings", "method": {"name": "r²SCAN", "program": "dft", "known_error": "In our tests on 74 crystals, 83 quadrupole couplings of various elements lay typically 10% from the measured ones, and within 25% four times in five, though small ones can be far off."}, "notes": ["The gradients are for atoms at rest. Vzz is the tensor's principal value of largest size. A coupling is the size of eQVzz/h, for the isotope's tabulated quadrupole moment Q (Stone, IAEA, INDC(NDS)-0833, 2021). A site's number counts its element's sites in the structure's order.", "Spin–orbit coupling is left out, which can move the gradients at and beside Tl. In our tests it moved some heavy elements' by next to nothing, and Bi's in Bi₂Se₃ by over half.", "We haven't compared a gradient at Tl with measurement, so the known error doesn't cover it.", "The remaining notes are on the crystal's structure and ground state.", "The gap of a halide in r²SCAN is typically 25 to 35% too narrow, by our tests."], "caution": "Some of these results are doubtful; see the notes after them.", "values": {"sites": {"K1": {"Vzz_1e21_V_per_m2": -1.08, "asymmetry": 0.13, "Vzz_axis": "at 32° to its shortest bond (to F)", "isotope": "39K", "quadrupole_coupling_size_MHz": 1.58, "highest_NQR_line_MHz": 0.791}, "K2": {"Vzz_1e21_V_per_m2": -1.44, "asymmetry": 0.99, "isotope": "39K", "quadrupole_coupling_size_MHz": 2.11, "highest_NQR_line_MHz": 1.21}, "Tl": {"Vzz_1e21_V_per_m2": 3.62, "asymmetry": 0.32}, "F1": {"Vzz_1e21_V_per_m2": 8.92, "asymmetry": 0.11}, "F2": {"Vzz_1e21_V_per_m2": 8.91, "asymmetry": 0.1}, "F3": {"Vzz_1e21_V_per_m2": 9.14, "asymmetry": 0.04}}}, "structure": {"cell": {"a": 6.263, "b": 6.569, "c": 10.789, "beta": 124.39}, "sites": [["K", "2a", 0, 0, 0], ["K", "4e", 0.2239, 0.0588, 0.7447], ["Tl", "2d", 0.5, 0, 0.5], ["F", "4e", 0.1686, 0.1799, 0.448], ["F", "4e", 0.2523, 0.7306, 0.4252], ["F", "4e", 0.3945, 0.0608, 0.274]], "relaxed_in": "r²SCAN", "starting_structure": "a calculated one from the Open Quantum Materials Database"}, "ground_state": {"method": "r²SCAN", "program": "dft", "energy_above_hull_meV_per_atom": 0, "magnetic_order": "none"}, "notes_on_the_results": {"notes": ["Where the asymmetry is near 1, Vzz's sign and axis say little."]}, "run_times": {"this_property": ["r²SCAN single point with electric field gradients (20 atoms, 96 k-points): 10 s on 16 vCPUs (Intel Xeon)."]}}